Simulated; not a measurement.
{"formula": "K3NaP2O7", "space_group": "C222_1", "property": "band gap", "method": {"name": "HSE06, without phonons or spin–orbit coupling, but for the values that name the coupling", "program": "dft"}, "notes": ["HSE06's band edges were sought on its k-mesh, at points where the ground state's bands lie at or near their edges, and where its own levels pointed to a narrower gap. So a place that symmetry doesn't fix is usually taken from those bands, and is only rough.", "Coordinates of k are in the reciprocal axes of the conventional cell."], "values": {"band_gap_eV": 6.41, "gap_type": "indirect, but nearly direct", "valence_top_at": "near k = (0.32, 0, 0)", "conduction_bottom_at": "Γ", "least_direct_gap_eV": 6.44, "least_direct_gap_at": "Γ", "band_gap_with_spin_orbit_eV": 6.41}, "structure": {"cell": {"a": 6.062, "b": 9.884, "c": 13.491}, "sites": [["K", "4a", 0.1169, 0, 0], ["K", "8c", 0.1002, 0.3442, 0.1144], ["Na", "4b", 0, 0.9956, 0.25], ["P", "8c", 0.1099, 0.3154, 0.8507], ["O", "4b", 0, 0.6189, 0.25], ["O", "8c", 0.0681, 0.3269, 0.5706], ["O", "8c", 0.1789, 0.1709, 0.8275], ["O", "8c", 0.1919, 0.0938, 0.3715]], "relaxed_in": "r²SCAN", "starting_structure": "a guess, made by putting other elements into another crystal's structure, and relaxing or resizing it with learned potentials"}, "ground_state": {"method": "r²SCAN", "program": "dft", "energy_above_hull_meV_per_atom": 0, "band_gap_eV": 5.32, "magnetic_order": "none"}, "notes_on_the_results": {"notes": ["Spin–orbit coupling doesn't change the gap in r²SCAN on this structure, and so is taken not to change HSE06's."], "on_the_method": {"known_error": "In our tests on 19 crystals other than halides to which it gave over 6 eV, HSE06 missed the measured gap, mostly an edge of absorption, by 0.65 eV on average, and was usually too narrow."}}, "run_times": {"this_property": ["HSE06 single point with band energies (26 atoms, 16 k-points, bands at 4 k-points): 25 s on 16 vCPUs (AMD EPYC).", "r²SCAN+SOC single point with band energies (26 atoms, 24 k-points, with a search for the band edges over many further k-points): 83 s on 16 vCPUs (AMD EPYC).", "Together these used 29 vCPU-minutes.", "Of these, the runs added for a study of the band edges with spin–orbit coupling (methods run: r²SCAN+SOC) used 22 vCPU-minutes.", "A calculation may also rest on runs that weren't added for it."]}}